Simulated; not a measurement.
{"subject": "Segregation of Zn to the coincidence interface of Cu(111) with Ti(0001)", "series": ["Guests at the coincidence interface of Cu(111) with Ti(0001), in which the guest changes", "Zn at the interfaces of Cu (fcc), in which the other material or the faces that meet changes"], "method": "Plane-wave PAW r²SCAN, at a cutoff of 450 eV, with no spin–orbit coupling, zero-point energy or entropy. The periodic cell has 120 sites and one guest for every 0.66 nm² of the interface, 8.8 Å from its images. Its size is fixed, and its second interface, whose atoms are held, is 14.7 Å away across the Cu. The learned potential PET-MAD proposed forms at the interface from 19 starts. r²SCAN relaxed 6 of those forms, mostly the likeliest to be lowest. The perfect crystal, in a cell of 108 sites, was searched likewise. The starts had the guest both on sites and in holes, and an atom that it replaces goes to the perfect crystal. A guest beside a vacancy wasn't tried, and a large one may lie lower there. Nor was it tried on the sites of the Ti or inside that, where it may lie lower. Relaxations ran to 0.015 eV/Å, looser than the program's default, on 6 k-points with a Gaussian smearing of 0.25 eV. Each energy is a single point on 35 k-points, at a smearing of 0.15 eV, with a search for lower electronic states, extrapolated to no smearing. In those the program solves a few k-points and interpolates to the rest, which isn't its default, and the search's trials take a coarser mesh. The other cells' meshes are about as dense. The other methods are such single points on r²SCAN's lowest structures, scaled to their own volume of Cu: PBEsol (360 eV, lengths × 0.9964) and RPBE (360 eV, lengths × 1.0269). Neighbours are an element's atoms up to 1.25 times as far as its nearest. A Bader charge is left out where the program warned that the basins are ill-defined. A segregation energy is a form's energy less that of the guest's lowest form in the perfect crystal, so a negative one means that the interface binds it. Whether the guest would dissolve or precipitate isn't tested.", "known_errors": "In our tests on 6 cases at interfaces, twice the area moved the lowest segregation energy by 0.04 eV on average (8% of the mean size, and at most 0.11 eV), and the change in the work of separation by 0.07 eV on average (8% of the mean size, and at most 0.18 eV). Harder searches on other potentials found a form over 0.05 eV lower, in the bulk or at the interface, in none of 20 random cases, and on the faces in 4 of 20. None of those tests had a compound wire or SiO2. ", "lab_check": "Too few measurements could be compared to pass or fail our segregation energies at interfaces. Against the only one, a loosely measured enthalpy at Al's interface with Al₂O₃, r²SCAN bound the guest too weakly, by 57% of the measured size.", "clean_interface": {"method": "r²SCAN", "surface_cells_of_wire_and_partner": [4, 3], "angle_between_their_shortest_lattice_vectors_deg": 30.0, "wire_strain_percent": 0, "partner_principal_strains_percent": [-0.6, -0.6], "wire_thickness_A": 14.7, "partner_thickness_A": 9.2, "wire_atoms_in_a_full_layer": 12, "wire_atoms_added_at_the_interface": 0, "wires_outer_layers": [{"atoms": 12, "spacing_from_the_partners_first_layer_A": 2.27}], "pairs_across_the_interface": {"Cu-Ti": {"shortest_A": 2.49, "within_3.5_A": {"pairs_per_nm2": 54.2, "mean_A": 2.88}}}, "work_of_separation_J_m2": 3.37, "work_of_parting_one_layer_within_the_wire_J_m2": 2.93, "found_by": "learned potentials' searches over translations and the number of the wire's atoms, with the lowest forms relaxed in r²SCAN. The orientation and termination were chosen, and the interface was kept sharp."}, "in_the_perfect_crystal": [{"form": "in place of Cu", "r²SCAN": {"site_without_the_guest": {"neighbours": "12 Cu at a mean 2.53 Å", "Voronoi_volume_A3": 11.4}, "guest_to_neighbours_A": {"Cu": [2.54, 2.54, 2.54, 2.54, 2.54, 2.54, 2.54, 2.54, 2.54, 2.54, 2.54, 2.54]}, "guest_Voronoi_volume_A3": 11.6, "largest_move_of_the_host_A": 0.02, "guest_Bader_charge_e": 0.24}}], "at_the_interface": [{"form": "in place of Cu, 3.2 Å from the plane (the tightest site)", "such_places_per_nm2": 13.55, "r²SCAN": {"site_without_the_guest": {"neighbours": "12 Cu at a mean 2.54 Å", "Voronoi_volume_A3": 11.5}, "guest_to_neighbours_A": {"Cu": [2.52, 2.52, 2.53, 2.53, 2.54, 2.55, 2.55, 2.55, 2.56, 2.57, 2.6, 2.61]}, "guest_Voronoi_volume_A3": 11.8, "largest_move_of_the_host_A": 0.04, "segregation_energy_eV": -0.01}}, {"form": "in place of Cu, 3.2 Å from the plane", "such_places_per_nm2": 4.52, "r²SCAN": {"site_without_the_guest": {"neighbours": "12 Cu at a mean 2.53 Å", "Voronoi_volume_A3": 11.5}, "guest_to_neighbours_A": {"Cu": [2.52, 2.52, 2.52, 2.55, 2.55, 2.55, 2.56, 2.56, 2.56, 2.56, 2.56, 2.56]}, "guest_Voronoi_volume_A3": 11.7, "largest_move_of_the_host_A": 0.04, "guest_Bader_charge_e": 0.22, "segregation_energy_eV": 0.0}}, {"form": "in place of Cu, 1.1 Å from the plane", "such_places_per_nm2": 4.52, "r²SCAN": {"site_without_the_guest": {"neighbours": "9 Cu at a mean 2.55 Å and 3 Ti at a mean 2.75 Å", "Voronoi_volume_A3": 12.3}, "guest_to_neighbours_A": {"Cu": [2.43, 2.43, 2.43, 2.58, 2.58, 2.59, 2.65, 2.65, 2.65], "Ti": [2.79, 2.8, 2.8]}, "guest_Voronoi_volume_A3": 12.5, "largest_move_of_the_host_A": 0.03, "segregation_energy_eV": 0.0}}, {"form": "in place of Cu, 1.1 Å from the plane (the roomiest site)", "such_places_per_nm2": 13.55, "r²SCAN": {"site_without_the_guest": {"neighbours": "9 Cu at a mean 2.54 Å and 1 Ti at a mean 2.49 Å", "Voronoi_volume_A3": 12.5}, "guest_to_neighbours_A": {"Cu": [2.43, 2.5, 2.54, 2.55, 2.55, 2.56, 2.56, 2.6, 2.65], "Ti": [2.61, 3.09, 3.11]}, "guest_Voronoi_volume_A3": 12.8, "largest_move_of_the_host_A": 0.09, "segregation_energy_eV": 0.07}}, {"form": "near a site of Cu, whose atom it has pushed into a hole, 1.1 Å from the plane", "such_places_per_nm2": 13.55, "r²SCAN": {"site_without_the_guest": {"neighbours": "9 Cu at a mean 2.54 Å and 1 Ti at a mean 2.49 Å", "Voronoi_volume_A3": 12.5}, "guest_off_that_site_A": 0.91, "guest_to_neighbours_A": {"Cu": [2.34, 2.36, 2.37, 2.42, 2.42, 2.57, 2.68, 2.72], "Ti": [2.71, 2.82, 3.36]}, "guest_Voronoi_volume_A3": 12.3, "largest_move_of_the_host_but_for_the_pushed_atom_A": 0.94, "segregation_energy_eV": 1.3}}, {"form": "on a site of Cu, whose atom it has pushed into a hole, 1.1 Å from the plane", "such_places_per_nm2": 4.52, "r²SCAN": {"site_without_the_guest": {"neighbours": "9 Cu at a mean 2.55 Å and 3 Ti at a mean 2.75 Å", "Voronoi_volume_A3": 12.3}, "guest_off_that_site_A": 0.58, "guest_to_neighbours_A": {"Cu": [2.34, 2.37, 2.38, 2.44, 2.49, 2.56, 2.57, 2.59, 2.91], "Ti": [2.66, 2.96, 3.21]}, "guest_Voronoi_volume_A3": 12.2, "largest_move_of_the_host_but_for_the_pushed_atom_A": 0.95, "segregation_energy_eV": 1.32}}], "lowest_form": {"segregation_energy_eV": {"r²SCAN": -0.01, "PBEsol": -0.02, "RPBE": -0.02}, "agreement": "In r²SCAN, PBEsol and RPBE the value is within 0.05 eV of zero."}, "cohesion": {"method": "The cell is parted between its two materials by 13 Å of vacuum, with a dipole correction, and relaxed. The change in the work of separation is the guest's energy on the faces less that in its lowest form at the interface (Rice and Wang's measure), so a positive one strengthens it and a negative one embrittles it. This is ideal brittle parting, with no plasticity, and it matters only as far as the guest gathers there. r²SCAN relaxed 5 of the potential's forms on the faces. The two materials stay joined at the cell's second interface.", "lab_check": "This sort missed its lab check, of the sign of a guest's effect on adhesion. With the guest in the lowest form that counted on either face, r²SCAN (in some cases r²SCAN+rVV10) had the right sign in 12 of 13 cases where it lowers a measured adhesion, and in 6 of 11 where it raises one (3 of 11 before we found values on oxides' faces unsound, and stopped counting them). With the guest kept on the wire's face those were 9 of 13 and 9 of 11. Most of the measurements are loose, and a bare face can be far more reactive than a real one.", "doubts": ["Some of these results are doubtful; see the notes after them."], "with_the_guest_on_the_face_of_the_wire": {"form": "in place of Cu, 0.2 Å beyond the outermost plane of the face of Cu", "r²SCAN": {"site_without_the_guest": {"neighbours": "9 Cu at a mean 2.52 Å"}, "guest_to_neighbours_A": {"Cu": [2.54, 2.54, 2.54, 2.54, 2.54, 2.54, 2.63, 2.63, 2.63]}, "largest_move_of_the_host_A": 0.03, "guest_Bader_charge_e": 0.19, "change_in_work_function_eV": 0.0, "segregation_energy_eV": -0.25}, "change_in_work_of_separation_eV_per_guest": {"r²SCAN": -0.24, "PBEsol": -0.24, "RPBE": -0.19}, "at_this_coverage": {"r²SCAN": {"J_m2": -0.06, "percent_of_the_clean_work": -1.7}}, "agreement": "The methods agree on the sign. In r²SCAN, PBEsol and RPBE it lowers the work of separation of the interface. They span 0.05 eV, or 21% of the largest."}, "with_the_guest_on_the_face_of_the_other_material": {"form": "added, 1.9 Å beyond the outermost plane of the face of Ti", "r²SCAN": {"guest_to_neighbours_A": {"Ti": [2.39, 2.97, 2.98]}, "largest_move_of_the_host_A": 0.39, "change_in_work_function_eV": -0.05, "segregation_energy_eV": 0.17}, "change_in_work_of_separation_eV_per_guest": {"r²SCAN": 0.18, "PBEsol": 0.1, "RPBE": -0.02}, "at_this_coverage": {"r²SCAN": {"J_m2": 0.04, "percent_of_the_clean_work": 1.3}}, "agreement": "In r²SCAN and PBEsol it raises the work of this parting, which isn't the easiest. In RPBE the value is within 0.05 eV of zero. They span 0.20 eV, or 111% of the largest."}, "notes_on_the_results": {"doubts": ["In r²SCAN, PBEsol and RPBE, on the faces, the cell without the guest is magnetic, and the guest can change its moments.", "The clean Cu parts more easily within itself, so this isn't where the joint would break, and its own atoms may also gain by staying on the other face."]}}, "structure": {"about": "The lowest form at the interface, relaxed in r²SCAN, in Å, from the guest outwards. The interface is normal to z.", "cell": [[7.585, 4.379, 0.0], [-7.585, 4.379, 0.0], [0.0, 0.0, 23.902]], "atoms": "Zn 0.00 0.00 0.00; Cu -1.25 -0.64 2.09; Cu 2.52 -0.01 -0.01; Cu 1.23 2.21 -0.01; Cu -1.30 2.17 -0.01; Cu 1.25 0.73 -2.09; Cu 1.24 -2.23 -0.01; Cu -0.03 -1.47 -2.08; Cu -1.31 -2.19 -0.01; Cu -2.56 -0.01 -0.02; Cu -1.30 0.72 -2.09; Cu 1.31 -0.84 2.09; Cu -0.03 1.46 2.16; Cu 2.39 1.46 2.06; Cu 2.50 -1.47 -2.08; Cu -0.14 -2.92 2.07; Cu -0.03 2.91 -2.08; Cu -2.56 -1.47 -2.08; Cu -2.66 1.46 2.07; Cu -1.23 3.56 2.06; Cu 3.75 -2.18 -0.01; Cu 3.76 2.16 -0.01; Cu 2.50 2.91 -2.07; Cu 3.77 0.72 -2.08; Cu -3.76 -0.83 2.06; Cu 1.23 -0.74 -4.15; Cu 1.24 -3.66 -2.08; Cu -0.03 1.45 -4.15; Cu 3.83 -0.64 2.07; Cu -1.29 -0.74 -4.15; Cu -3.82 0.73 -2.08; Ti 0.78 0.02 4.36; Ti -1.68 1.43 4.36; Ti -1.75 -1.52 4.36; Cu 5.05 0.00 -0.01; Cu 2.50 1.45 -4.15; Cu -5.06 0.00 -0.01; Cu -0.03 -2.93 -4.15; Cu -2.56 1.45 -4.15; Ti 0.78 2.86 4.36; Ti 0.85 -2.94 4.35; Cu 5.03 -1.47 -2.07; Cu 3.76 -0.74 -4.14; Cu 1.23 3.64 -4.14; Cu 5.03 1.45 2.14; Cu 2.50 -2.93 -4.15; Ti 3.30 -1.52 4.35; Cu -3.82 -0.74 -4.14; Ti 3.38 1.43 4.35; Cu -5.08 1.45 2.14; Ti -4.27 0.02 4.35; Cu -0.03 -0.02 -6.21; Cu -6.30 -0.64 2.07; Cu 6.30 0.72 -2.08; Cu 5.03 1.45 -4.15; Cu 2.49 -0.01 -6.19; Cu 1.23 2.18 -6.21; Cu -2.56 -0.01 -6.19; Cu 1.23 -2.20 -6.21; Cu -1.30 2.18 -6.21; Cu -1.30 -2.20 -6.21; Ti -0.04 -1.48 6.58; Ti -0.04 1.44 6.62; Ti 2.48 -0.02 6.58; Ti -2.57 -0.02 6.58; Ti 5.84 0.02 4.35; Cu 7.56 0.00 -0.02; Cu 6.29 -0.74 -4.14; Cu 3.76 2.18 -6.21; Cu 3.76 -2.20 -6.21; Ti 2.49 2.90 6.57; Ti 2.49 -2.94 6.62; Cu 5.02 -0.02 -6.21; Cu -5.09 -0.02 -6.21; Cu 1.24 0.71 -8.26; Cu -1.32 0.71 -8.26; Ti 5.01 -1.48 6.57; Ti 5.01 1.44 6.62; Cu -0.04 -1.47 -8.30; Cu 2.49 -1.45 -8.26; Cu -0.04 2.92 -8.26; Cu -2.56 -1.45 -8.26; Ti 0.80 -0.01 9.01; Cu 3.74 0.71 -8.26; Cu 1.21 -3.67 -8.26; Cu -3.81 0.71 -8.26; Cu 2.49 2.90 -8.30; Ti -1.71 1.44 9.01; Ti -1.73 -1.49 9.01; Ti 0.80 2.89 9.00; Ti 0.82 -2.94 9.01; Ti 3.34 1.44 9.01; Ti 3.33 -1.49 9.00; Cu 7.55 -0.01 -6.19; Cu 5.02 -1.47 -8.30; Ti -4.25 -0.01 9.01; Ti 7.54 -0.02 6.58; Cu -0.04 1.44 -10.21; Cu 6.30 0.70 -8.26; Cu 1.23 -0.75 -10.42; Cu -1.30 -0.74 -10.42; Ti 5.86 -0.01 9.01; Cu 2.48 1.44 -10.42; Cu -0.05 -2.94 -10.42; Cu -2.57 1.44 -10.42; Cu 2.49 -2.94 -10.21; Cu 3.75 -0.74 -10.42; Cu 1.22 3.64 -10.42; Cu -1.30 3.63 -10.42; Cu -3.83 -0.75 -10.42; Ti -0.04 -1.48 11.23; Ti -0.04 1.44 11.25; Cu 5.02 1.44 -10.21; Ti 2.49 -0.02 11.23; Ti -2.57 -0.02 11.23; Ti 2.49 2.90 11.23; Ti 2.49 -2.94 11.25; Ti 5.02 -1.48 11.23; Ti 5.02 1.44 11.25; Ti 7.55 -0.02 11.23"}, "run_times": ["relaxations with the learned potential PET-MAD, which propose the guest's sites, 3 runs (108 to 120 atoms): 82 to 173 s each on 16 vCPUs (AMD EPYC, Intel Xeon).", "r²SCAN relaxation, 14 runs (108 to 121 atoms): 78 to 993 s each on 8 vCPUs (AMD EPYC, AMD EPYC 9755, Intel Xeon).", "r²SCAN single point, with a search for lower electronic states, in the DFT code, 8 runs (108 to 121 atoms): 354 to 2,525 s each on 16 vCPUs (AMD EPYC, Intel Xeon).", "r²SCAN single point, with a search for lower electronic states, in the DFT code, 2 runs (108 to 120 atoms): 32 to 118 s each on one H200.", "PBEsol stresses of the perfect crystal, for its lattice, in the DFT code (1 atoms): 4 s on 16 vCPUs (AMD EPYC).", "PBEsol single point, with a search for lower electronic states, in the DFT code, 2 runs (108 atoms): 319 to 584 s each on 8 vCPUs (AMD EPYC).", "RPBE stresses of the perfect crystal, for its lattice, in the DFT code (1 atoms): 5 s on 16 vCPUs (AMD EPYC).", "RPBE single point, with a search for lower electronic states, in the DFT code, 2 runs (108 atoms): 466 to 612 s each on 8 vCPUs (AMD EPYC).", "PBEsol single point, with a search for lower electronic states, in the DFT code (120 atoms): 657 s on 16 vCPUs (Intel Xeon).", "PBEsol single point, with a search for lower electronic states, in the DFT code, 2 runs (120 atoms): 21 to 31 s each on one H200.", "RPBE single point, with a search for lower electronic states, in the DFT code (120 atoms): 898 s on 16 vCPUs (Intel Xeon).", "RPBE single point, with a search for lower electronic states, in the DFT code, 2 runs (120 atoms): 23 to 26 s each on one H200.", "r²SCAN relaxation (120 atoms): 27 s on one H200.", "r²SCAN relaxation, 5 runs (120 to 121 atoms): 895 to 3,862 s each on 16 vCPUs (Intel Xeon, Intel Xeon 6975P-C).", "r²SCAN relaxation (120 atoms): 23 s on one H100.", "r²SCAN single point, with a search for lower electronic states, in the DFT code, 3 runs (120 to 121 atoms): 58 to 115 s each on one H100.", "PBEsol single point, with a search for lower electronic states, in the DFT code, 3 runs (120 to 121 atoms): 38 to 109 s each on one H100.", "RPBE single point, with a search for lower electronic states, in the DFT code, 3 runs (120 to 121 atoms): 26 to 67 s each on one H100."]}